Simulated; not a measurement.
{"series": "Ga in place of Pt at the dislocations of Pt", "what_changes": "the dislocation", "about": "These values are gathered from the members' own records, and the series may have further members that aren't given here. A pair of members is compared in the methods that have both. The methods disagree on it if two put it in opposite orders, each by more than any stated margin, and it's otherwise too close to tell if one is within that margin. Signs are counted likewise. A percentage is null where the mean size is within the margin. Agreement between methods doesn't show that they're right.", "quantities": [{"quantity": "the binding energy at the best place found, in eV (positive for attraction)", "methods_and_checks": ["Plane-wave PAW DFT, on periodic arrays of dislocations 1 to 4 nm apart. PBEsol relaxed the structures, or RPBE those of Fe, Co and Ni, and the other methods are single points. This kind of calculation narrowly missed its check against measurements. r²SCAN gave 9 of 13 bindings within a factor of 1.5 (median error 18%), while H in Al, N in Fe, O in Ta and Ag in Al were 36 to 70% too weak. Differences between like cases had 13 of 16 signs right, but a median error of 53%, where 50% was allowed. That covers only the hosts Al, Fe, Ni, Cu, Ag, Ta and W."], "members": [{"member": "1/2⟨110⟩ edge dislocation"}, {"member": "1/2⟨110⟩ 60° dislocation", "PBEsol": 0.17, "r²SCAN": 0.15, "RPBE": 0.17}]}]}